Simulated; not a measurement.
{"material": "amorphous Al₄₆Ba₂₀Mg₁₉Si₁₅ oxynitride with 16% N", "nominal_atomic_percent": {"Al": 20.2, "Ba": 8.78, "Mg": 8.34, "N": 8.98, "O": 47.12, "Si": 6.59}, "how_its_cells_were_made": "The learned potential PET-MAD-S 1.6 cooled 6 melts of about 101 atoms (starting temperature 3300 to 4200 K) at 72 to 91 K/ps, with its pressure corrected to DFT's, to 45% of their starting temperature, and then to 300 K in a few ps. VASP, in r²SCAN+rVV10 without spin, then relaxed each glass's atoms and volume at 0 K. Springs kept the hot anions from pairing. So fast a quench leaves more disorder than a real glass has, and the composition may really crystallise or unmix.", "cells": 6, "density": {"method": "The volume that VASP's r²SCAN+rVV10 gave after the learned potential's quench.", "known_error": "It was 4% from the measured density (root mean square) in 45 oxide glasses and dense films.", "g_per_cm3": 3.69}, "thermal_conductivity": {"method": "Calculated by the harmonic theory of Allen and Feldman, in r²SCAN+rVV10 without spin, by our plane-wave PAW DFT code. That relaxed each cell's atoms again at its volume, to 0.003 eV/Å, and found its force constants by perturbation theory, at 500 eV and Γ. They were interpolated to 4×4×4 wavevectors, with the long-ranged forces of the Born charges. A mode's diffusivity sums its couplings to the others by the heat flux, and we gave that sum's delta function a Gaussian's standard deviation of 1.3 to 1.4 meV, which is four spacings of the lower half of the modes. The modes have Bose–Einstein statistics, and the structure is frozen at every temperature. Anharmonicity, the long free paths of sound waves, any electrons' heat and a film's interfaces are left out.", "known_error": "It usually reads low, and it failed its check on films. For about 55 bulk oxide glasses at room temperature, it gave a median 0.8 of the measured value, and 0.65 to 1.1 for eight in ten. About a quarter of those were measured as diffusivities, which we multiplied by our own heat capacities. For 19 oxide and nitride films the median was 0.8 too, but that range was 0.5 to 1.6, and it predicted the changes between one laboratory's films no better than assuming none. In–Zn and In–Ga–Zn oxides read 0.45 to 0.75, and no oxide of Hf or Zr could be checked. Other temperatures are nearly unchecked, and the cold values can be much lower still, as Si₃N₄'s was at 100 K.", "numerical_tests": "In tests on three to fourteen oxide cells each, other k-points, a higher cutoff or HSE06 moved the value at 300 K by under 2%. Twice the atoms moved Al₂O₃'s by 2%, and SiO₂'s by −1 ± 8%. VASP's force constants, with our own sum, agreed within 3% in two cells.", "at_300_k_w_per_m_k": 0.819, "its_standard_error_over_the_cells": 0.02, "by_cell_at_300_k_w_per_m_k": {"1": 0.769, "2": 0.885, "3": 0.782, "4": 0.776, "5": 0.828, "6": 0.876}, "thermal_diffusivity_at_300_k_mm2_per_s": 0.392, "by_temperature_w_per_m_k": {"100 K": 0.37, "150 K": 0.544, "200 K": 0.668, "250 K": 0.756, "300 K": 0.819, "400 K": 0.9, "500 K": 0.946, "600 K": 0.975}}, "minimum_thermal_conductivity": {"method": "Cahill and Pohl's formula, for comparison, with the speeds of sound from Voigt's averages of VASP's r²SCAN+rVV10 elastic constants. For those a learned potential proposed how the ions follow a strain.", "known_error": "For about 75 oxides and nitrides, the value at 300 K was a median 1.0 times the measured one, and 0.7 to 1.6 for eight in ten. Such cells' Young's moduli average about a fifth under the measured ones, so the speeds are probably a tenth low.", "longitudinal_and_transverse_speeds_km_per_s": [5.98, 3.29], "at_300_k_w_per_m_k": 1.1, "at_high_temperature_w_per_m_k": 1.2}, "thermodynamics": {"method": "Our harmonic sums over the same r²SCAN+rVV10 modes of our DFT code, at constant volume.", "known_error": "They weren't checked against measurements. They leave out anharmonicity, expansion, the glass transition and the configurational entropy.", "heat_capacity_j_per_g_k": {"100 K": 0.214, "150 K": 0.331, "200 K": 0.428, "250 K": 0.506, "300 K": 0.567, "400 K": 0.651, "500 K": 0.703, "600 K": 0.735}, "vibrational_entropy_at_300_k_j_per_k_and_mole_of_atoms": 17.1, "zero_point_energy_mev_per_atom": 82.3}, "vibrations": {"method": "Our sums over the same harmonic r²SCAN+rVV10 modes and Allen–Feldman diffusivities of our DFT code, with the cells pooled. A participation ratio is 1 where all atoms share a mode's energy equally.", "known_error": "They weren't checked against measurements. In four cells of various glasses, VASP's wavenumbers agreed within about 5 cm⁻¹ (root mean square). So small a cell describes the lowest band poorly, and overstates a localised mode's participation ratio.", "columns": ["per cent of the modes", "their mean diffusivity in mm²/s", "per cent of the conductivity at 300 K", "their mean participation ratio at Γ", "per cent of the infrared intensity at Γ, by the Born charges of every cell"], "by_wavenumber_per_cm": {"0 to 100": [8.5, 0.468, 14.6, 0.1, 1.4], "100 to 200": [13.3, 0.481, 22.8, 0.39, 3.8], "200 to 300": [14.6, 0.497, 24.0, 0.45, 4.8], "300 to 400": [13.9, 0.419, 17.3, 0.44, 7.7], "400 to 500": [11.6, 0.32, 9.6, 0.4, 9.9], "500 to 600": [9.6, 0.249, 5.2, 0.33, 11.8], "600 to 700": [8.5, 0.209, 3.2, 0.26, 15.0], "700 to 800": [6.5, 0.164, 1.5, 0.16, 14.7], "800 to 900": [6.5, 0.15, 1.0, 0.12, 15.3], "900 to 1000": [5.1, 0.16, 0.7, 0.1, 11.7], "1000 to 1100": [1.7, 0.127, 0.1, 0.06, 3.6], "1100 to 1200": [0.1, 0.021, 0.0, 0.02, 0.3]}}, "dielectric_response": {"method": "Perturbation theory in r²SCAN+rVV10 by our DFT code, on a shifted 2×2×2 mesh, with the ions' part from the harmonic modes at Γ. One soft mode can dominate that part in a cell, so these are medians over every cell.", "known_error": "These weren't themselves checked against measurements. In 356 oxide cells both constants were a median 2% above those of a method in VASP, whose static constant erred by about 25% against measured oxides. That one was 1.6 to 1.8 times too high for five of nine films with much La or Zr, and only 0.4 to 0.6 of the four highest measured constants, those of Nb₂O₅, SrTa₂O₆, LaLuO₃ and a bismuth borate.", "electronic_dielectric_constant": 3.06, "static_dielectric_constant": 9.93, "mean_born_charges_e": {"Al": 2.54, "Ba": 2.65, "Mg": 1.97, "N": -2.17, "O": -1.93, "Si": 2.95}}, "run_times": ["r²SCAN+rVV10 relaxation, perturbation theory with a field and Allen–Feldman sums in our DFT code, 6 runs (96 to 103 atoms): 372 to 505 s each on 16 vCPUs (AMD EPYC)."]}